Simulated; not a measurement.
{"formula": "Tl3CeI7", "space_group": "Cm", "property": "electric field gradients and quadrupole couplings", "method": {"name": "r²SCAN+rVV10", "program": "dft", "known_error": "In our tests on 74 crystals, 83 quadrupole couplings of various elements lay typically 10% from the measured ones, and within 25% four times in five, though small ones can be far off."}, "notes": ["The gradients are for atoms at rest. Vzz is the tensor's principal value of largest size. A coupling is the size of eQVzz/h, for the isotope's tabulated quadrupole moment Q (Stone, IAEA, INDC(NDS)-0833, 2021). A site's number counts its element's sites in the structure's order.", "Spin–orbit coupling is left out, which can move the gradients at and beside Tl, Ce and I. In our tests it moved some heavy elements' by next to nothing, and Bi's in Bi₂Se₃ by over half.", "We haven't compared a gradient at Tl1 and Tl2 with measurement, so the known error doesn't cover it.", "The remaining notes are on the crystal's structure and ground state.", "r²SCAN leaves the 4f electron of trivalent Ce at the Fermi level, which can make an insulator a metal. A partly filled 4f shell has several states in r²SCAN, and a calculation can end in one that is up to 0.1 eV per atom above the lowest."], "caution": "Some of these results are doubtful; see the notes after them.", "values": {"sites": {"Tl1": {"Vzz_1e21_V_per_m2": -8.47, "asymmetry": 0.69}, "Tl2": {"Vzz_1e21_V_per_m2": -6.02, "asymmetry": 0.82}, "Ce": {"Vzz_1e21_V_per_m2": null}, "I1": {"Vzz_1e21_V_per_m2": 13.2, "asymmetry": 0.59, "Vzz_axis": "towards a neighbouring Ce", "isotope": "127I", "quadrupole_coupling_size_MHz": 219, "highest_NQR_line_MHz": 62.0}, "I2": {"Vzz_1e21_V_per_m2": 7.41, "asymmetry": 0.17, "Vzz_axis": "at 16° to its shortest bond (to Ce)", "isotope": "127I", "quadrupole_coupling_size_MHz": 123, "highest_NQR_line_MHz": 36.7}, "I3": {"Vzz_1e21_V_per_m2": -5.3, "asymmetry": 0.61, "Vzz_axis": "along b", "isotope": "127I", "quadrupole_coupling_size_MHz": 88.1, "highest_NQR_line_MHz": 24.9}, "I4": {"Vzz_1e21_V_per_m2": -27.0, "asymmetry": 0.55, "Vzz_axis": "at 86° to its shortest bond (to Ce)", "isotope": "127I", "quadrupole_coupling_size_MHz": 448, "highest_NQR_line_MHz": 128}, "I5": {"Vzz_1e21_V_per_m2": 13.4, "asymmetry": 0.97, "isotope": "127I", "quadrupole_coupling_size_MHz": 222, "highest_NQR_line_MHz": 59.1}}}, "structure": {"cell": {"a": 9.624, "b": 12.478, "c": 7.862, "beta": 108.57}, "sites": [["Tl", "2a", 0, 0, 0], ["Tl", "4b", 0.0924, 0.2485, 0.4622], ["Ce", "2a", 0.5073, 0, 0.9193], ["I", "2a", 0.1711, 0, 0.6586], ["I", "2a", 0.3714, 0, 0.2149], ["I", "2a", 0.6856, 0, 0.66], ["I", "4b", 0.2575, 0.3488, 0.1681], ["I", "4b", 0.4311, 0.2362, 0.7834]], "relaxed_in": "r²SCAN+rVV10", "starting_structure": "a calculated one from the Alexandria database"}, "ground_state": {"method": "r²SCAN+rVV10", "program": "dft", "energy_above_hull_meV_per_atom": 74, "magnetic_order": "none"}, "notes_on_the_results": {"notes": ["In 10²¹ V/m², Vzz comes out as −3.53 (asymmetry 0.86) at Ce. That isn't given as a value, since the f shell may be partly filled, and this calculation can't be relied on for which of its orbitals are filled.", "By Löwdin's projections, I1's p orbital along the axis of Vzz holds 1.69 electrons, and the two across it 1.77 each on average; I4's p orbital along the axis of Vzz holds 1.88 electrons, and the two across it 1.68 each on average; I5's p orbital along the axis of Vzz holds 1.66 electrons, and the two across it 1.77 each on average. These counts move charge from anions to cations, so they compare only between sites with like neighbours, and to about 0.03 electron. In our tests such counts followed large changes of a gradient, but not always those of about 10%.", "Where the asymmetry is near 1, Vzz's sign and axis say little.", "The remaining notes are on the crystal's structure and ground state.", "The crystal's relaxation moved far from the starting structure.", "In r²SCAN+rVV10, a gap as narrow as this crystal's is often half the real one, or less.", "Its Ce comes out tetravalent, with no moment, which is doubtful in a compound without N, O, F or Cl: in our tests Ce was trivalent in all 30 such compounds that had a gap and a measured structure, though most of their formulas ask for that. So the real crystal, if it exists, may have moments on Ce, and then a narrower gap or none, whatever the method's usual error."]}, "run_times": {"this_property": ["r²SCAN+rVV10 single point with electric field gradients (11 atoms, 96 k-points): 46 s on 16 vCPUs (Intel Xeon).", "r²SCAN+rVV10 single point (11 atoms, 96 k-points): 99 s on 16 vCPUs (Intel Xeon).", "Together these used 39 vCPU-minutes."]}}